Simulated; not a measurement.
{"formula": "Ce4Rh4Si3", "space_group": "C2/c", "property": "electric field gradients and quadrupole couplings", "method": {"name": "r²SCAN", "program": "dft", "known_error": "In our tests on 74 crystals, none a known magnet or with a U, 83 quadrupole couplings lay typically 10% from the measured ones, but small ones can be far off, and in four salts with nearly degenerate d orbitals Fe's Mössbauer splittings were mostly 1.6 to 3 times too large."}, "notes": ["The gradients are for atoms at rest. Vzz is the tensor's principal value of largest size. A site's number counts its element's sites in the structure's order.", "Spin–orbit coupling is left out, which can move the gradients at and beside Ce. In our tests it moved some heavy elements' by next to nothing, and Bi's in Bi₂Se₃ by over half.", "The gradients are those of the magnetic state, whose order, uneven filling of the orbitals or slight distortion can give a site a gradient or an asymmetry that the structure's symmetry forbids. Where it makes a site's atoms differ, the largest is given.", "The remaining notes are on the crystal's structure and ground state.", "r²SCAN leaves the 4f electron of trivalent Ce at the Fermi level, which can make an insulator a metal. A partly filled 4f shell has several states in r²SCAN, and a calculation can end in one that is up to 0.1 eV per atom above the lowest.", "r²SCAN can give a metal moments that are too large, or that the real one lacks, and can choose the wrong order."], "caution": "Some of these results are doubtful; see the notes after them.", "structure": {"cell": {"a": 20.477, "b": 5.753, "c": 7.945, "beta": 111.32}, "sites": [["Ce", "8f", 0.0652, 0.1453, 0.1698], ["Ce", "8f", 0.1707, 0.387, 0.903], ["Rh", "8f", 0.0621, 0.3628, 0.5213], ["Rh", "8f", 0.2178, 0.145, 0.3208], ["Si", "4e", 0, 0.6337, 0.25], ["Si", "8f", 0.1741, 0.1208, 0.5678]], "relaxed_in": "r²SCAN", "starting_structure": "a calculated one from the Materials Project"}, "values": {"sites": {"Ce1": {"Vzz_1e21_V_per_m2": null}, "Ce2": {"Vzz_1e21_V_per_m2": null}, "Rh1": {"Vzz_1e21_V_per_m2": 18.7, "asymmetry": 0.11, "Vzz_axis": "at 88° to its shortest bond (to Si)"}, "Rh2": {"Vzz_1e21_V_per_m2": 14.1, "asymmetry": 0.22, "Vzz_axis": "at 85° to its shortest bond (to Si)"}, "Si1": {"Vzz_1e21_V_per_m2": -1.12, "asymmetry": 0.35}, "Si2": {"Vzz_1e21_V_per_m2": -1.42, "asymmetry": 0.72}}}, "ground_state": {"method": "r²SCAN", "program": "dft", "energy_above_hull_meV_per_atom": 0, "magnetic_order": "ferromagnetic", "kind_of_order_is_decided_in_this_method": false}, "notes_on_the_results": {"notes": ["In 10²¹ V/m², Vzz comes out as +12.2 (asymmetry 0.83) at Ce1 and +10.4 (asymmetry 0.86) at Ce2. That isn't given as a value, since the f shell may be partly filled, and this calculation can't be relied on for which of its orbitals are filled.", "By Löwdin's projections, Rh1's d orbitals hold 8.35 electrons, and dxy + dx²−y² − (dxz + dyz)/2 − dz² is −0.10, with z along the axis of Vzz; Rh2's d orbitals hold 8.36 electrons, and dxy + dx²−y² − (dxz + dyz)/2 − dz² is −0.15, with z along the axis of Vzz. These counts move charge from anions to cations, so they compare only between sites with like neighbours, and to about 0.03 electron. A positive imbalance makes Vzz more positive, but uneven p orbitals, which aren't counted, often outweigh it.", "At Si1 and Si2, a coarser mesh of k-points may change the gradient by up to a quarter, or by 0.04 × 10²¹ V/m² where it is small.", "Where the asymmetry is near 1, Vzz's sign and axis say little.", "The remaining notes are on the crystal's structure and ground state.", "The magnetic order is undecided, since the lowest states are too close to rank with confidence."]}, "run_times": {"this_property": ["r²SCAN single point with electric field gradients, 2 runs (22 atoms, spin-polarised): 6.6 min (243 k-points) and 32 min (450 k-points) on 32 vCPUs.", "r²SCAN single point (22 atoms, 240 k-points, spin-polarised): 11 min on 16 vCPUs (AMD EPYC).", "Together these used 24 vCPU-hours."]}}